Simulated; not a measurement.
{"formula": "Sr2MgTeO6", "space_group": "Fm-3m", "property": "phonon spectrum", "method": {"name": "harmonic phonons by finite displacements in r²SCAN", "program": "Our DFT code for the forces and phonopy 4.13 for the interpolation, with our own scripts for the force constants and sums", "known_error": "In our tests of r²SCAN, 11 of 136 crystals with a measured structure had an imaginary mode, and in 7 crystals whose lowest mode was at 20i to 73i cm⁻¹, VASP's lay within 9 cm⁻¹ of it."}, "notes": ["The force constants are from frozen waves at 6 distinct wavevectors, on a superlattice that is at least 15 Å across.", "The LO–TO splitting is from Born charges and ε∞ found by perturbation theory in our DFT code with r²SCAN.", "The zone's boundary is listed only where a wave doubles the cell.", "The dispersion's lines are in the reciprocal axes of the conventional cell, and run from Γ up to the wave that doubles the primitive cell. A point with * is interpolated, which is least sure for the lowest branches, and can make a real mode imaginary. At ζ = 0 the longitudinal modes have their shift for that direction.", "A negative frequency is an imaginary one.", "The values leave out spin–orbit coupling.", "The remaining notes are on the crystal's structure and ground state.", "The gap in r²SCAN is typically 20 to 30% too narrow, by our tests."], "caution": "Some of these results are doubtful; see the notes after them.", "values": {"has_imaginary_modes": true, "most_imaginary_frequency_cm-1": -106, "most_imaginary_at": "Γ", "highest_frequency_cm-1": 805, "optical_frequencies_at_gamma_cm-1": [-106, -106, -106, 127, 127, 127, 128, 128, 128, 260, 260, 260, 322, 322, 322, 393, 393, 393, 419, 419, 419, 617, 617, 708, 708, 708, 797], "frequencies_at_zone_boundary_cm-1": {"X": [-75, 99, 100, 100, 113, 113, 140, 140, 175, 190, 212, 212, 275, 275, 287, 305, 314, 314, 367, 367, 427, 427, 448, 490, 619, 710, 710, 717, 755, 782], "L": [94, 94, 108, 110, 110, 118, 130, 130, 133, 138, 138, 200, 224, 300, 300, 337, 338, 338, 380, 380, 393, 393, 460, 462, 668, 668, 675, 675, 791, 805]}, "dispersion_cm-1": {"(ζ, 0, 0)": {"ζ = 0": [-106, -106, -106, 0, 0, 0, 127, 127, 127, 128, 128, 183, 260, 260, 260, 322, 322, 382, 393, 393, 419, 419, 419, 467, 617, 617, 708, 708, 792, 797], "ζ = 1/2": [-92, 75, 75, 114, 114, 114, 121, 122, 122, 134, 134, 205, 271, 271, 274, 319, 319, 334, 382, 382, 423, 423, 434, 475, 618, 662, 709, 709, 776, 797], "ζ = 1": [-75, 99, 100, 100, 113, 113, 140, 140, 175, 190, 212, 212, 275, 275, 287, 305, 314, 314, 367, 367, 427, 427, 448, 490, 619, 710, 710, 717, 755, 782]}, "(ζ, ζ, 0)": {"ζ = 0": [-106, -106, -106, 0, 0, 0, 127, 127, 127, 128, 128, 183, 260, 260, 260, 322, 322, 382, 393, 393, 419, 419, 419, 467, 617, 617, 708, 708, 792, 797], "ζ = 1/2": [91, 93, 105, 107, 114, 123, 124, 134, 136, 139, 151, 190, 249, 280, 298, 316, 338, 347, 378, 382, 397, 401, 460, 470, 647, 668, 675, 711, 785, 798], "ζ = 1": [-75, 99, 100, 100, 113, 113, 140, 140, 175, 190, 212, 212, 275, 275, 287, 305, 314, 314, 367, 367, 427, 427, 448, 490, 619, 710, 710, 717, 755, 782]}, "(ζ, ζ, ζ)": {"ζ = 0": [-106, -106, -106, 0, 0, 0, 127, 127, 127, 128, 128, 183, 260, 260, 260, 322, 322, 382, 393, 393, 419, 419, 419, 467, 617, 617, 708, 708, 792, 797], "ζ = 1/4*": [-37, 45, 45, 67, 67, 112, 119, 121, 121, 136, 136, 179, 246, 279, 279, 330, 330, 360, 381, 381, 413, 413, 437, 469, 635, 635, 699, 699, 791, 802], "ζ = 1/2": [94, 94, 108, 110, 110, 118, 130, 130, 133, 138, 138, 200, 224, 300, 300, 337, 338, 338, 380, 380, 393, 393, 460, 462, 668, 668, 675, 675, 791, 805]}}, "density_of_states": {"bin_width_cm-1": 50, "percent_of_modes": [1, 7, 22, 8, 2, 9, 9, 10, 5, 6, 0, 0, 3, 6, 4, 6, 1], "percent_imaginary": 1.4}, "mean_frequency_cm-1": null, "zero_point_energy_meV_per_atom": null, "vibrational_entropy_J_per_K_mol_atoms": null, "isochoric_heat_capacity_J_per_K_mol_atoms": null}, "structure": {"cell": {"a": 7.922}, "sites": [["Sr", "8c", 0.25, 0.25, 0.25], ["Mg", "4a", 0, 0, 0], ["Te", "4b", 0.5, 0.5, 0.5], ["O", "24e", 0.2585, 0, 0]], "relaxed_in": "r²SCAN", "starting_structure": "a calculated one from the Open Quantum Materials Database"}, "ground_state": {"method": "r²SCAN", "program": "our DFT code", "energy_above_hull_meV_per_atom": 0, "magnetic_order": "none"}, "notes_on_the_results": {"notes": ["There are imaginary modes at 3 of the 6 wavevectors that were calculated. The lowest calculated mode is 106i cm⁻¹ at Γ. It has 100% of its kinetic energy on O. O moves furthest. So the crystal would distort at 0 K, unless zero-point motion prevents it. Heat can make such a structure stable, which harmonic phonons can't show.", "The optical frequencies at Γ are without the shift of the longitudinal modes, which takes none above the highest.", "The sums over the modes don't count as values, since they need every mode to be real. With every imaginary mode, which is 1.4% of all, taken as a real one of the same size, the sums over the zone give a mean frequency of 336 cm⁻¹, a zero-point energy of 62.5 meV per atom, and at 298 K an entropy of 22.4 and a heat capacity of 19.5 J/(K·mol of atoms). The lowest gap in the spectrum runs from 212 to 224 cm⁻¹."]}, "run_times": {"this_property": ["Our DFT code, r²SCAN single point, 5 runs (10 atoms, 128 k-points): 6 to 20 s each on 4 vCPUs (AMD EPYC), summing to 83 s.", "Our DFT code, r²SCAN single point, 20 runs: from 7 s (20 atoms, 64 k-points) to 24 s (40 atoms, 32 k-points) on 16 vCPUs, summing to 5.2 min.", "Our DFT code, r²SCAN DFPT permittivity and Born charges with their ground state (10 atoms, 4×4×4 k-mesh, further k-points of its own for the field's response): 16 s on 4 vCPUs (AMD EPYC).", "phonopy, phonon spectrum and thermal properties from given force constants (10 atoms): 2 s on 4 vCPUs (Intel Xeon).", "phonopy, phonon density of states from given force constants (10 atoms): 3 s on 4 vCPUs (Intel Xeon).", "phonopy, phonon dispersion from given force constants (10 atoms): 2 s on 4 vCPUs (Intel Xeon).", "Together these used 91 vCPU-minutes."]}}